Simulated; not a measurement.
{"series": "A free film of monoclinic (P2₁/c) Hf0.5Zr0.5O2 with (111) faces, with its lattice free, bare", "what_changes": "the thickness", "about": "These values are gathered from the members' own records, and the series may have further members that aren't given here. A pair of members is compared in the methods that have both. The methods disagree on it if two put it in opposite orders, each by more than any stated margin, and it's otherwise too close to tell if one is within that margin. Signs are counted likewise. A percentage is null where the mean size is within the margin. Agreement between methods doesn't show that they're right.", "quantities": [{"quantity": "the mean surface energy of its two faces, in J/m²", "methods_and_checks": ["Single points, in VASP unless another code is named, on r²SCAN+rVV10 structures that the learned potential PET-MAD searched, at 0 K with static nuclei. One-shot HSE06 is HSE06's energy and levels on r²SCAN+rVV10's orbitals, without self-consistency. r²SCAN+rVV10's bare surface energies, as means over Wulff shapes, against 17 measured on oxides, nearly all by calorimetry on powders: 28% off on average (our mark is 25%), and 7 are too large in size; the changes between them are 79% off (mark 50%), and 37 of 49 go the right way. This missed our marks. The measurements disagree too: monoclinic ZrO2 has 3.45 J/m² by its heat of solution (Radha et al., 2009), and 1.93 by that of adsorbing water (Drazin and Castro, 2015). r²SCAN+rVV10's shifts of the outer atoms, against 18 from diffraction on TiO2, Al2O3, MgO and ZnO: 64% off on average (our mark is 40%), and 12 are too large in size; 16 of 18 have the right sign. This missed our marks. A search with twice the effort, from another seed, found a lower form, by over 0.02 J/m², in 0 of 40 bare films that keep their phase. The largest gain was 0.00 J/m², or 0% of their mean surface energy. The records give the forms so found, but a film with no such start may have missed as much."], "members": [{"member": "2 layers", "note": "It has left its phase, as it was cut."}, {"member": "3 layers", "r²SCAN+rVV10": 1.515, "r²SCAN": 1.305, "PBEsol": 1.223, "LDA": 1.414, "one-shot HSE06": 1.175, "HSE06": 1.173}, {"member": "5 layers", "r²SCAN+rVV10": 1.582, "r²SCAN": 1.361, "PBEsol": 1.278, "LDA": 1.474, "one-shot HSE06": 1.227}, {"member": "8 layers", "r²SCAN+rVV10": 1.608, "r²SCAN": 1.384, "PBEsol": 1.299, "LDA": 1.497, "one-shot HSE06": 1.251}], "agreement": {"margin": 0.02, "all methods": {"on_each_member's_sign": {"agree": 3, "disagree": 0}, "on_each_pair's_order": {"agree": 3, "disagree": 0}}, "r²SCAN against r²SCAN+rVV10": {"on_each_member's_sign": {"agree": 3, "disagree": 0}, "on_each_pair's_order": {"agree": 3, "disagree": 0}, "mean_difference": -0.218, "mean_absolute_difference_as_percent_of_the_mean_size": 13.9, "mean_absolute_difference_in_changes_between_members_as_percent_of_their_mean_size": 15.1}, "PBEsol against r²SCAN+rVV10": {"on_each_member's_sign": {"agree": 3, "disagree": 0}, "on_each_pair's_order": {"agree": 3, "disagree": 0}, "mean_difference": -0.302, "mean_absolute_difference_as_percent_of_the_mean_size": 19.2, "mean_absolute_difference_in_changes_between_members_as_percent_of_their_mean_size": 18.3}, "LDA against r²SCAN+rVV10": {"on_each_member's_sign": {"agree": 3, "disagree": 0}, "on_each_pair's_order": {"agree": 3, "disagree": 0}, "mean_difference": -0.107, "mean_absolute_difference_as_percent_of_the_mean_size": 6.8, "mean_absolute_difference_in_changes_between_members_as_percent_of_their_mean_size": 10.8}, "one-shot HSE06 against r²SCAN+rVV10": {"on_each_member's_sign": {"agree": 3, "disagree": 0}, "on_each_pair's_order": {"agree": 3, "disagree": 0}, "mean_difference": -0.351, "mean_absolute_difference_as_percent_of_the_mean_size": 22.4, "mean_absolute_difference_in_changes_between_members_as_percent_of_their_mean_size": 18.3}}}, {"quantity": "the film's energy over the compound's usual crystal, in meV per cation", "methods_and_checks": ["Single points, in VASP unless another code is named, on r²SCAN+rVV10 structures that the learned potential PET-MAD searched, at 0 K with static nuclei. One-shot HSE06 is HSE06's energy and levels on r²SCAN+rVV10's orbitals, without self-consistency. r²SCAN+rVV10's bare surface energies, as means over Wulff shapes, against 17 measured on oxides, nearly all by calorimetry on powders: 28% off on average (our mark is 25%), and 7 are too large in size; the changes between them are 79% off (mark 50%), and 37 of 49 go the right way. This missed our marks. The measurements disagree too: monoclinic ZrO2 has 3.45 J/m² by its heat of solution (Radha et al., 2009), and 1.93 by that of adsorbing water (Drazin and Castro, 2015). r²SCAN+rVV10's shifts of the outer atoms, against 18 from diffraction on TiO2, Al2O3, MgO and ZnO: 64% off on average (our mark is 40%), and 12 are too large in size; 16 of 18 have the right sign. This missed our marks. A search with twice the effort, from another seed, found a lower form, by over 0.02 J/m², in 0 of 40 bare films that keep their phase. The largest gain was 0.00 J/m², or 0% of their mean surface energy. The records give the forms so found, but a film with no such start may have missed as much."], "members": [{"member": "2 layers", "note": "It has left its phase, as it was cut.", "r²SCAN+rVV10": 840.5, "r²SCAN": 727.4, "PBEsol": 664.3, "LDA": 743.6, "one-shot HSE06": 654.3, "HSE06": 652.8}, {"member": "3 layers", "r²SCAN+rVV10": 771.9, "r²SCAN": 665.1, "PBEsol": 623.2, "LDA": 720.4, "one-shot HSE06": 598.7, "HSE06": 597.8}, {"member": "5 layers", "r²SCAN+rVV10": 483.8, "r²SCAN": 416.0, "PBEsol": 390.6, "LDA": 450.8, "one-shot HSE06": 375.3}, {"member": "8 layers", "r²SCAN+rVV10": 307.3, "r²SCAN": 264.4, "PBEsol": 248.1, "LDA": 286.0, "one-shot HSE06": 239.0}], "agreement": {"margin": 8.0, "all methods": {"on_each_member's_sign": {"agree": 4, "disagree": 0}, "on_each_pair's_order": {"agree": 6, "disagree": 0}}, "r²SCAN against r²SCAN+rVV10": {"on_each_member's_sign": {"agree": 4, "disagree": 0}, "on_each_pair's_order": {"agree": 6, "disagree": 0}, "mean_difference": -82.7, "mean_absolute_difference_as_percent_of_the_mean_size": 13.8, "mean_absolute_difference_in_changes_between_members_as_percent_of_their_mean_size": 13.2}, "PBEsol against r²SCAN+rVV10": {"on_each_member's_sign": {"agree": 4, "disagree": 0}, "on_each_pair's_order": {"agree": 6, "disagree": 0}, "mean_difference": -119.0, "mean_absolute_difference_as_percent_of_the_mean_size": 19.9, "mean_absolute_difference_in_changes_between_members_as_percent_of_their_mean_size": 21.5}, "LDA against r²SCAN+rVV10": {"on_each_member's_sign": {"agree": 4, "disagree": 0}, "on_each_pair's_order": {"agree": 6, "disagree": 0}, "mean_difference": -50.7, "mean_absolute_difference_as_percent_of_the_mean_size": 8.4, "mean_absolute_difference_in_changes_between_members_as_percent_of_their_mean_size": 13.0}, "one-shot HSE06 against r²SCAN+rVV10": {"on_each_member's_sign": {"agree": 4, "disagree": 0}, "on_each_pair's_order": {"agree": 6, "disagree": 0}, "mean_difference": -134.0, "mean_absolute_difference_as_percent_of_the_mean_size": 22.3, "mean_absolute_difference_in_changes_between_members_as_percent_of_their_mean_size": 22.2}, "HSE06 against r²SCAN+rVV10": {"on_each_member's_sign": {"agree": 2, "disagree": 0}, "on_each_pair's_order": {"agree": 1, "disagree": 0}, "mean_difference": -181.0, "mean_absolute_difference_as_percent_of_the_mean_size": 22.4, "mean_absolute_difference_in_changes_between_members_as_percent_of_their_mean_size": 19.8}}}, {"quantity": "the film's gap, in eV", "methods_and_checks": ["Single points, in VASP unless another code is named, on r²SCAN+rVV10 structures that the learned potential PET-MAD searched, at 0 K with static nuclei. One-shot HSE06 is HSE06's energy and levels on r²SCAN+rVV10's orbitals, without self-consistency. The crystals' ionisation energies in HSE06, one-shot or self-consistent, against 9 from photoemission on oxides and GaN: 7% off on average (our mark is 10%), and 3 are too large in size; the changes between them are 71% off (mark 50%), and 24 of 27 go the right way. This missed our marks. A search with twice the effort, from another seed, found a lower form, by over 0.02 J/m², in 0 of 40 bare films that keep their phase. The largest gain was 0.00 J/m², or 0% of their mean surface energy. The records give the forms so found, but a film with no such start may have missed as much. One-shot gaps are wider than self-consistent ones by 10% in TiO2, 32% in CeO2, and within 5% of them in our other compounds that had both."], "members": [{"member": "2 layers", "note": "It has left its phase, as it was cut.", "r²SCAN+rVV10": 4.69, "one-shot HSE06": 5.9, "HSE06": 5.81}, {"member": "3 layers", "r²SCAN+rVV10": 4.4, "one-shot HSE06": 5.63, "HSE06": 5.52}, {"member": "5 layers", "r²SCAN+rVV10": 4.31, "one-shot HSE06": 5.52}, {"member": "8 layers", "r²SCAN+rVV10": 4.18, "one-shot HSE06": 5.37}], "agreement": {"margin": 0.05, "all methods": {"on_each_member's_sign": {"agree": 4, "disagree": 0}, "on_each_pair's_order": {"agree": 6, "disagree": 0}}, "one-shot HSE06 against r²SCAN+rVV10": {"on_each_member's_sign": {"agree": 4, "disagree": 0}, "on_each_pair's_order": {"agree": 6, "disagree": 0}, "mean_difference": 1.21, "mean_absolute_difference_as_percent_of_the_mean_size": 27.5, "mean_absolute_difference_in_changes_between_members_as_percent_of_their_mean_size": 7.4}, "HSE06 against r²SCAN+rVV10": {"on_each_member's_sign": {"agree": 2, "disagree": 0}, "on_each_pair's_order": {"agree": 1, "disagree": 0}, "mean_difference": 1.12, "mean_absolute_difference_as_percent_of_the_mean_size": 24.6, "mean_absolute_difference_in_changes_between_members_as_percent_of_their_mean_size": 0.0}}}, {"quantity": "the crystal's ionisation energy through the film's faces, as their mean, in eV", "methods_and_checks": ["Single points, in VASP unless another code is named, on r²SCAN+rVV10 structures that the learned potential PET-MAD searched, at 0 K with static nuclei. One-shot HSE06 is HSE06's energy and levels on r²SCAN+rVV10's orbitals, without self-consistency. The crystals' ionisation energies in HSE06, one-shot or self-consistent, against 9 from photoemission on oxides and GaN: 7% off on average (our mark is 10%), and 3 are too large in size; the changes between them are 71% off (mark 50%), and 24 of 27 go the right way. This missed our marks. A search with twice the effort, from another seed, found a lower form, by over 0.02 J/m², in 0 of 40 bare films that keep their phase. The largest gain was 0.00 J/m², or 0% of their mean surface energy. The records give the forms so found, but a film with no such start may have missed as much. One-shot gaps are wider than self-consistent ones by 10% in TiO2, 32% in CeO2, and within 5% of them in our other compounds that had both."], "members": [{"member": "2 layers", "note": "It has left its phase, as it was cut."}, {"member": "3 layers", "r²SCAN+rVV10": 7.29, "one-shot HSE06": 8.02, "HSE06": 7.99}, {"member": "5 layers", "r²SCAN+rVV10": 7.26, "one-shot HSE06": 7.99}, {"member": "8 layers", "r²SCAN+rVV10": 7.3, "one-shot HSE06": 8.03}], "agreement": {"margin": 0.05, "all methods": {"on_each_member's_sign": {"agree": 3, "disagree": 0}, "on_each_pair's_order": {"agree": 0, "disagree": 0, "too_close_to_tell": 3}}, "one-shot HSE06 against r²SCAN+rVV10": {"on_each_member's_sign": {"agree": 3, "disagree": 0}, "on_each_pair's_order": {"agree": 0, "disagree": 0, "too_close_to_tell": 3}, "mean_difference": 0.73, "mean_absolute_difference_as_percent_of_the_mean_size": 10.0, "mean_absolute_difference_in_changes_between_members_as_percent_of_their_mean_size": null}}}, {"quantity": "the mean strain of the free lattice, in per cent", "methods_and_checks": ["Single points, in VASP unless another code is named, on r²SCAN+rVV10 structures that the learned potential PET-MAD searched, at 0 K with static nuclei. One-shot HSE06 is HSE06's energy and levels on r²SCAN+rVV10's orbitals, without self-consistency. It hasn't been checked against measurements. A search with twice the effort, from another seed, found a lower form, by over 0.02 J/m², in 0 of 40 bare films that keep their phase. The largest gain was 0.00 J/m², or 0% of their mean surface energy. The records give the forms so found, but a film with no such start may have missed as much."], "members": [{"member": "2 layers", "note": "It has left its phase, as it was cut.", "r²SCAN+rVV10": -9.6}, {"member": "3 layers", "r²SCAN+rVV10": -2.14}, {"member": "5 layers", "r²SCAN+rVV10": -1.08}, {"member": "8 layers", "r²SCAN+rVV10": -0.68}]}]}